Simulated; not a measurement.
{"formula": "LaNi2SbP", "space_group": "P4/nmm", "property": "Bader charges", "method": {"name": "r²SCAN, with Bader's analysis of the density", "program": "our DFT code", "known_error": "In our tests on over 100 crystals, our DFT code's and VASP's mean charges of an element differed by 0.01 e in the median, and by about 0.3 e at most, in perchlorates, where our DFT code's match a calculation with all the electrons."}, "notes": ["Sites are numbered by element in the order of the structure's list, and are given only where an element's atoms differ by 0.05 e or more.", "A Bader charge is not an oxidation state: in a salt it's usually smaller, and in an alloy it also counts how the atoms share the space.", "Our own script averages the atoms' charges, and gives any maximum of the density on a bond between two like atoms of a non-metal or metalloid to those atoms.", "Electrons between the atoms, as in an electride, count as an atom's unless the density has a maximum there.", "The values leave out spin–orbit coupling."], "structure": {"origin_choice": 2, "cell": {"a": 4.309, "c": 9.664}, "sites": [["La", "2c", 0.25, 0.25, 0.2698], ["Ni", "2a", 0.75, 0.25, 0], ["Ni", "2c", 0.25, 0.25, 0.5904], ["Sb", "2c", 0.25, 0.25, 0.8642], ["P", "2b", 0.75, 0.25, 0.5]], "relaxed_in": "r²SCAN", "starting_structure": "a calculated one, made by putting other elements into a structure from the Materials Project or the Crystallography Open Database and relaxing it with the learned potential PET-OMat"}, "values": {"mean_charges_e": {"La": 1.56, "Ni": -0.19, "Sb": -0.49, "P": -0.69}, "charges_of_unlike_sites_e": {"Ni1": -0.29, "Ni2": -0.09}, "mean_basin_volumes_Å3": {"La": 20.6, "Ni": 13.7, "Sb": 24.3, "P": 17.4}}, "ground_state": {"method": "r²SCAN", "program": "our DFT code", "energy_above_hull_meV_per_atom": 53, "magnetic_order": "none"}, "run_times": {"this_property": ["Our DFT code, r²SCAN single point with Bader charges (10 atoms, 486 k-points): 30 s on 4 vCPUs (AMD EPYC)."]}}